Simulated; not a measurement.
{"formula": "Tl3Ho2BiTe6", "space_group": "C2/m", "property": "band gap", "method": {"name": "HSE06, without phonons or spin–orbit coupling", "program": "our DFT code", "known_error": "We have no test on a narrow gap among heavy atoms with 4f electrons in the core, and in our tests on 56 compounds of Tl, Pb or Bi, HSE06 without spin–orbit coupling missed the measured gap by 0.5 eV on average, and was usually too wide."}, "notes": ["Spin–orbit coupling, which is left out, may narrow or close this gap.", "In our tests on 266 insulators with bismuth, it took 0.45 eV off the gap in the median, and up to 1.7.", "Real 4f levels can lie within the gap, and absorb light below it.", "The gap with spin–orbit coupling isn't calculated, since our PAW files with 4f electrons in the core are only scalar-relativistic.", "Coordinates of k are in the reciprocal axes of the conventional cell.", "The remaining notes are on the crystal's structure and ground state.", "Ho is calculated as trivalent, with its 4f electrons held in the core, so their moment and levels are left out. Its PAW file is pslibrary's, regenerated with an added f projector that was set by agreement with VASP."], "caution": "The crystal's structure or ground state is in some doubt; see the notes after the results.", "structure": {"cell": {"a": 7.681, "b": 13.312, "c": 8.415, "beta": 107.71}, "sites": [["Tl", "2a", 0, 0, 0], ["Tl", "4g", 0, 0.3344, 0], ["Ho", "4h", 0, 0.167, 0.5], ["Bi", "2d", 0, 0.5, 0.5], ["Te", "4i", 0.2323, 0, 0.717], ["Te", "8j", 0.2421, 0.3302, 0.7167]], "relaxed_in": "r²SCAN+rVV10", "starting_structure": "a calculated one from the Alexandria database"}, "values": {"band_gap_eV": 0.76, "gap_type": "indirect", "valence_top_at": "zone-boundary point k = (0, 0, 0.5)", "conduction_bottom_at": "zone-boundary point k = (0, 1, 0)", "least_direct_gap_eV": 1.3, "least_direct_gap_at": "zone-boundary point k = (0, 0, 0.5)", "band_gap_with_spin_orbit_eV": null}, "ground_state": {"method": "r²SCAN+rVV10", "program": "our DFT code", "energy_above_hull_meV_per_atom": 6, "band_gap_eV": 0.58, "magnetic_order_without_4f_moments": "none"}, "notes_on_the_results": {"notes": ["The remaining notes are on the crystal's structure and ground state.", "A further run in VASP shows that spin–orbit coupling may open, close or invert a gap in the ground state."]}, "run_times": {"this_property": ["Our DFT code, HSE06 single point with band energies (12 atoms, 36 k-points, bands at 2 k-points): 2.3 min on 32 vCPUs (Intel Xeon)."]}}